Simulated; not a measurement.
{"formula": "Zr4RhPd", "space_group": "P4/mmm", "property": "optical response and colour of a metal", "method": {"name": "r²SCAN", "program": "dft", "known_error": "In our tests on 21 metals, its reflectance near 633 nm missed the measured one by 4 percentage points in the median, but by 19 to 28 in copper, TiN and AuAl₂, and in an earlier test by 38 in VN."}, "notes": ["The spectrum is that of independent particles, without local fields or spin–orbit coupling. The free electrons' damping isn't calculated, but taken as 0.1 eV. The transitions between bands are smeared by 0.1 eV, and their lifetimes, which would smooth peaks and dips, are left out.", "A reflectance is a flat surface's at normal incidence, and the colour is that of its mirror reflection in daylight. They and ε are means over polarisations. The film is free-standing and has that mean ε, and the sunlight is AM1.5G. The sphere is far smaller than the wavelength, and a value for a range is a mean over photon energy.", "The lowest plasmon is taken as the first energy at which ε₁ rises through zero with an ε₂ under 2, or under 5 if that zero is sharp. The strongest peak of energy loss can lie far higher. Over 8 eV ε₁ often grazes zero, so the plasmon can be many eV wide, and another zero could have counted. Its energy hasn't been tested against measurement."], "values": {"unscreened_plasma_energy_of_free_electrons_eV": 4.15, "least_unscreened_plasma_energy_over_polarisations_eV": 3.43, "polarisation_of_plasmon_and_onset": "across c", "lowest_plasmon_eV": 11.71, "interband_onset_eV": null, "reflectance_percent": {"450 nm": 57, "550 nm": 60, "633 nm": 62, "650 nm": 61}, "permittivity_at_633_nm": {"ε1": -3.1, "ε2": 31}, "interband_ε2": {"0.5 eV": 67, "0.75 eV": 44, "1 eV": 37, "1.25 eV": 31, "1.5 eV": 29, "2 eV": 30, "3 eV": 14, "5 eV": 11}, "plasmonic_quality_−ε1/ε2_at_633_nm": 0.1, "colour_CIELAB": {"L*": 82, "a*": 1, "b*": 3, "C*": 3}, "sunlight_absorbed_by_an_opaque_piece_percent": 39, "daylight_through_a_10_nm_film_percent": 18, "width_of_hyperbolic_range_eV": 0.0, "absorption_of_a_small_sphere_in_water_um2_per_um3": {"400 to 700 nm": 14, "700 to 1350 nm": 4.3}, "mean_interband_ε2_from_800_to_2500_nm": 39}, "structure": {"cell": {"a": 3.315, "c": 10.738}, "sites": [["Zr", "2g", 0, 0, 0.3414], ["Zr", "2h", 0.5, 0.5, 0.1516], ["Rh", "1a", 0, 0, 0], ["Pd", "1d", 0.5, 0.5, 0.5]], "relaxed_in": "r²SCAN", "starting_structure": "a calculated one from the Open Quantum Materials Database"}, "ground_state": {"method": "r²SCAN", "program": "dft", "energy_above_hull_meV_per_atom": 3, "magnetic_order": "none"}, "notes_on_the_results": {"notes": ["The free electrons' plasma energy is 4.15 eV (4.5 across c and 3.4 along c). The plasmon is given for light polarised across c, where the crystal conducts best. That polarisation's ε₁ first rises through zero at 1.24 eV, but with an ε₂ of 31 that is too damped to count as a plasmon. The lowest zero that is sharp, or has little loss, is the plasmon at 11.71 eV.", "Up to 8 eV, the mean ε₂ of the transitions between bands has a local peak of 13 at 4.2 eV. For light polarised across c, the ε₂ of the transitions between bands is already over 1 at 0.3 eV, the lowest energy that is looked at, so no onset is given. A clear window, in which it stays under 1 just above the plasmon, is looked for only where the plasmon lies under 5 eV.", "At 633 nm, depending on the polarisation, it reflects 63% across c and 59% along c, a contrast of 4 points.", "The absorption of a small sphere of it in water has no strong, clear peak between 0.5 and 5 eV, but rises to 47 μm² per μm³ by 5 eV. The sphere's plasmon needs ε₁ near −3.5 and a small ε₂.", "From 3.43 eV to 3.89 eV, ε₁ is negative for one polarisation and positive for another, and that is the widest of several such stretches. But to count as hyperbolic it has to be larger in size than ε₂ in both, and no such range is 0.05 eV wide. Within that stretch it comes nearest at 3.55 eV, where ε is −2.0 + 11i across c and 1.6 + 8.6i along c."]}, "run_times": {"this_property": ["r²SCAN single point with independent-particle optics (6 atoms, 486 k-points, 109 bands, k·p interpolation between the k-points): 59 s on 4 vCPUs (AMD EPYC)."]}}